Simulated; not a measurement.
{"formula": "Sc2ZrAl3", "space_group": "Imma", "property": "magnetic ordering temperature, exchange couplings and magnons", "method": {"name": "r²SCAN linear response, with a classical Monte Carlo", "program": "The DFT code and UppASD 6.0.2"}, "notes": ["The spins are turned slightly, with all the electrons free to relax, and the energy is mapped on E = −Σ J e·e over pairs of unit vectors, so a positive J favours parallel spins.", "The Curie–Weiss temperature is much rougher than an ordering temperature, and can have the wrong sign where couplings compete.", "A coupling's neighbours are the number of such pairs that an atom of its first site has, on average.", "An element's sites are numbered as they come in the structure."], "caution": "Some of these results are doubtful; see the notes after them.", "values": {"curie_temperature_K": 82, "mean_field_temperature_K": 137, "curie_weiss_temperature_K": 137, "model_keeps_the_order": true, "magnon_bandwidth_meV": 173, "mean_spins_with_what_they_induce_μB": {"Sc1": 0.82}, "chief_couplings": [{"pair": "Sc1–Sc1", "distance_Å": 3.04, "neighbours": 2, "J_meV": 12.2}, {"pair": "Sc1–Sc1", "distance_Å": 4.29, "neighbours": 2, "J_meV": 1.2}, {"pair": "Sc1–Sc1", "distance_Å": 5.99, "neighbours": 2, "J_meV": -2.3}, {"pair": "Sc1–Sc1", "distance_Å": 6.79, "neighbours": 2, "J_meV": 1.2}, {"pair": "Sc1–Sc1", "distance_Å": 7.37, "neighbours": 4, "J_meV": 0.6}, {"pair": "Sc1–Sc1", "distance_Å": 7.98, "neighbours": 8, "J_meV": 0.8}, {"pair": "Sc1–Sc1", "distance_Å": 10.94, "neighbours": 2, "J_meV": 1.2}, {"pair": "Sc1–Sc1", "distance_Å": 10.94, "neighbours": 2, "J_meV": -0.1}]}, "structure": {"cell": {"a": 4.289, "b": 8.373, "c": 12.882}, "sites": [["Sc", "4e", 0, 0.25, 0.1662], ["Sc", "4e", 0, 0.25, 0.4991], ["Zr", "4e", 0, 0.25, 0.8348], ["Al", "4a", 0, 0, 0], ["Al", "8h", 0, 0.0023, 0.6676]], "relaxed_in": "r²SCAN", "starting_structure": "a calculated one from the Alexandria database"}, "ground_state": {"method": "r²SCAN", "program": "dft", "energy_above_hull_meV_per_atom": 32, "magnetic_order": "ferromagnetic", "kind_of_order_is_decided_in_this_method": false}, "notes_on_the_results": {"notes": ["In this calculation it is a metal. The moments on Sc2 (0.25 μB) and Zr (0.12 μB) count as induced, and not as spins. Induced moments are by Hirshfeld's partitioning.", "All of one atom's couplings add up to: Sc1 +35.4 meV. The model fades them out between 12 and 24 Å, and each sum is of the faded ones, though the chief couplings are given whole.", "In the model this order is stable against every small turn, so no spiral, canting or other order lies lower.", "In one direction its order has next to no stiffness, since its layers or chains are hardly coupled or since couplings cancel, and a lone layer or chain of such spins never quite orders. So the Monte Carlo's figure is only an estimate: the temperature at which the order spreads across the finite sample that was simulated, or across one of its layers. Whether and where the real crystal orders would depend on its anisotropy and on quantum fluctuations, which are left out.", "The magnons are from linear spin-wave theory without anisotropy, and the long waves' energy doesn't go as the square of their wavevector, so no stiffness is given for them. The higher magnons would be broadened by the electrons' spin flips. The model holds these small moments at a fixed size, so its magnons may be far off.", "The response is on a k-mesh of 480 points, with a smearing of 0.1 eV.", "Moments this small change their size as they turn, which the model leaves out, so the temperatures may be wrong by a factor of two or more.", "A metal's distant couplings converge slowly. In our test on 142 metals of up to 16 atoms, by the force theorem, a k-mesh 1.5 times as fine, with the couplings faded out by 36 Å, changed the mean-field temperature by a median 1%. It changed those stiffnesses and magnon speeds that we would give as values by a median 3%, and one in ten by over 14%, and it reversed the order's stability against small turns in 9 of the metals.", "The remaining notes are on the crystal's structure and ground state.", "The magnetic order is undecided, since the lowest states are too close to rank with confidence. DFT often gives a metal weak moments that the real one lacks, so this one's may not be real."]}, "run_times": {"this_property": ["r²SCAN single point (12 atoms, 80 k-points, spin-polarised, light settings): 14 s on 4 vCPUs (AMD EPYC).", "r²SCAN single point with exchange couplings (12 atoms, 480 k-points, spin-polarised): 22 min on 8 vCPUs (Intel Xeon).", "UppASD, classical Heisenberg Monte Carlo temperature scan with the model's ground state and spin waves (2 spins and 514 couplings per cell, supercells of some thousands of spins): 3.4 min on 2 vCPUs (AMD EPYC).", "Together these used 3.1 vCPU-hours."]}}